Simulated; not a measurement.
{"formula": "BaNi3Au2", "space_group": "P6/mmm", "property": "optical response and colour of a metal", "method": {"name": "r²SCAN", "program": "dft", "known_error": "In our tests on 21 metals, its reflectance near 633 nm missed the measured one by 4 percentage points in the median, but by 19 to 28 in copper, TiN and AuAl₂, and in an earlier test by 38 in VN."}, "notes": ["The spectrum is that of independent particles, without local fields or spin–orbit coupling. The free electrons' damping isn't calculated, but taken as 0.1 eV. The transitions between bands are smeared by 0.1 eV, and their lifetimes, which would smooth peaks and dips, are left out.", "A reflectance is a flat surface's at normal incidence, and the colour is that of its mirror reflection in daylight. They and ε are means over polarisations. The film is free-standing and has that mean ε, and the sunlight is AM1.5G. The sphere is far smaller than the wavelength, and a value for a range is a mean over photon energy.", "r²SCAN puts the filled d bands of Au too high, so any transitions from them begin too low, in a true metal by some tenths of an eV. These are the figures of the magnetic order that is given, and can change much with that order. The plasma energy and colour can be far off if the moments are false.", "The lowest plasmon is taken as the first energy at which ε₁ rises through zero with an ε₂ under 2, or under 5 if that zero is sharp. The strongest peak of energy loss can lie far higher. Over 8 eV ε₁ often grazes zero, so the plasmon can be many eV wide, and another zero could have counted. Its energy hasn't been tested against measurement.", "The remaining notes are on the crystal's structure and ground state.", "r²SCAN can give a metal moments that are too large, or that the real one lacks, and can choose the wrong order."], "caution": "The crystal's structure or ground state is in some doubt; see the notes after the results.", "structure": {"cell": {"a": 5.49, "c": 4.133}, "sites": [["Ba", "1a", 0, 0, 0], ["Ni", "3g", 0.5, 0, 0.5], ["Au", "2c", "1/3", "2/3", 0]], "relaxed_in": "r²SCAN", "starting_structure": "a guess, made by putting other elements into a known structure and scaling its cell"}, "values": {"unscreened_plasma_energy_of_free_electrons_eV": 3.82, "least_unscreened_plasma_energy_over_polarisations_eV": 3.18, "polarisation_of_plasmon_and_onset": "along c", "lowest_plasmon_eV": 16.11, "interband_onset_eV": null, "reflectance_percent": {"450 nm": 49, "550 nm": 54, "633 nm": 56, "650 nm": 55}, "permittivity_at_633_nm": {"ε1": -0.92, "ε2": 19}, "interband_ε2": {"0.5 eV": 40, "0.75 eV": 35, "1 eV": 29, "1.25 eV": 27, "1.5 eV": 23, "2 eV": 18, "3 eV": 11, "5 eV": 4.9}, "plasmonic_quality_−ε1/ε2_at_633_nm": 0.05, "colour_CIELAB": {"L*": 78, "a*": 1, "b*": 5, "C*": 5}, "sunlight_absorbed_by_an_opaque_piece_percent": 44, "daylight_through_a_10_nm_film_percent": 28, "width_of_hyperbolic_range_eV": 0.0, "absorption_of_a_small_sphere_in_water_um2_per_um3": {"400 to 700 nm": 18, "700 to 1350 nm": 5.4}, "mean_interband_ε2_from_800_to_2500_nm": 30}, "ground_state": {"method": "r²SCAN", "program": "dft", "energy_above_hull_meV_per_atom": 288, "magnetic_order": "ferromagnetic", "kind_of_order_is_decided_in_this_method": false}, "notes_on_the_results": {"notes": ["The free electrons' plasma energy is 3.82 eV (3.2 across c and 4.9 along c). The plasmon is given for light polarised along c, where the crystal conducts best. That polarisation's ε₁ first rises through zero at 5.85 eV, but with an ε₂ of 2.6 that is too damped to count as a plasmon. With such a loss a zero counts only if its width is under a fifth of its energy, and this one's width is 2.42 eV. The lowest zero that is sharp, or has little loss, is the plasmon at 16.11 eV.", "For light polarised along c, the ε₂ of the transitions between bands is already over 1 at 0.3 eV, the lowest energy that is looked at, so no onset is given. A clear window, in which it stays under 1 just above the plasmon, is looked for only where the plasmon lies under 5 eV.", "At 633 nm, by axis, ε is 4.4 + 19i across c and −12 + 18i along c. Depending on the polarisation, it reflects 50% across c and 67% along c, a contrast of 17 points.", "Between 0.5 and 5 eV, a small sphere of it in water absorbs with its most prominent peak at 4.87 eV, where its cross-section for each volume is 100 μm² per μm³ and ε is −2.8 + 2.8i for the polarisation that absorbs most. The sphere's plasmon needs ε₁ near −3.5 and a small ε₂.", "From 0.84 eV to 2.60 eV, ε₁ is negative for one polarisation and positive for another, and that is the widest of several such stretches. But to count as hyperbolic it has to be larger in size than ε₂ in both, and no such range is 0.05 eV wide. Within that stretch it comes nearest at 1.20 eV, where ε is 7.3 + 22i across c and −17 + 42i along c.", "The remaining notes are on the crystal's structure and ground state.", "The magnetic order is undecided, since the lowest states are too close to rank with confidence."]}, "run_times": {"this_property": ["r²SCAN single point with independent-particle optics (6 atoms, 1,200 k-points, 106 bands, k·p interpolation between the k-points, spin-polarised): 2.4 min on 4 vCPUs (AMD EPYC)."]}}